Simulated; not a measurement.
{"material": "amorphous SiO₂/largely crystalline HfO₂ with an oxide layer of 75% Ta and 25% Al", "family": "dipole layers between amorphous silica and largely crystalline hafnia", "design": {"dopant": "Al", "codopant": "Ta", "share": 75}, "added_cations_1e14_per_cm2": {"Al": 1.81, "Ta": 5.44}, "method": "Learned potentials made this structure. NEP89 quenched the two films, and PET-MAD relaxed them, and then, with every mass set to 25 u, melted the middle of the stack at 5000 K, held it at 3200 K for 4.5 ps, cooled it to 1400 K in 9 ps and then to 100 K, and relaxed it. r²SCAN at 500 eV (PAW, Γ point, dipole correction) then relaxed it for up to 12 steps, towards 0.12 eV/Å. Atoms tagged 0 stayed where the potentials put them, and those tagged 2 moved as one body. The undoped stacks' and crystalline oxides' values were calculated beforehand in the DFT code, with the same PAW files. A threshold shift is the vacuum step of a blank, which is the same stack with a layer of HfO₂, less this stack's.", "check_against_measurements": "This method missed its check: for six elements, differences between mean shifts were 0.32 V off, where 0.25 was allowed and predicting no change gives 0.44. That supports a large change's direction, and not its size. The other quantities are unchecked. Measured with Al alone, in other stacks: +40 mV for each 10¹⁴/cm² (Suarez-Segovia et al., IEEE Electron Device Letters), and +0.12 V for 0.56 nm of its oxide (Zheng et al., IEEE Transactions on Electron Devices, 2022).", "limits": "There is no silicon channel, gate metal or fixed charge, and the layer was put at the interface by hand. The potentials have no explicit long-range electrostatics. PET-MAD's energies favour large dipoles more than r²SCAN's do, so it probably exaggerates differences between layers. The slab's free faces can set its gap. The melt's height is fixed by an assumed volume for each oxide, which the added thickness mostly repeats.", "note": "This is one small glass. Its step scatters from glass to glass by 0.6 to 1.2 V, depending on the layer, so only the mean of many is a prediction. A state's shares are as the DFT code divides it among the atoms, and another division would give other shares.", "zero_of_the_shifts": "The blank only adds HfO₂ to HfO₂, which should shift nothing, yet its vacuum step lies 0.26 ± 0.05 V from that of the stack with no layer, for an unknown cause. So the zero of these shifts is unsure by about that much, and those from the blank were mostly more negative than the measured ones.", "threshold_shift_of_all_cells_V": {"mean": 0.017, "standard_error": 0.079, "cells": 126, "mean_from_the_stack_with_no_layer": 0.278}, "r2SCAN": {"vacuum_step_hafnia_less_silica_eV": -2.604, "slab_gap_eV": 2.47, "highest_filled_state_shares": {"O": 0.95, "Si": 0.04, "Hf": 0.0, "Al": 0.0, "Ta": 0.0}, "lowest_empty_state_shares": {"O": 0.35, "Si": 0.01, "Hf": 0.07, "Al": 0.0, "Ta": 0.58}, "threshold_shift_V": 1.605, "largest_force_left_eV_per_angstrom": 0.343, "dopants": {"Al": {"effective_coordination_number": 4.22, "oxygen_bond_angstrom": 1.782, "share_of_its_oxygens_on_Si": 0.33, "share_of_its_oxygens_on_Hf": 0.67}, "Ta": {"effective_coordination_number": 4.89, "oxygen_bond_angstrom": 1.947, "share_of_its_oxygens_on_Si": 0.31, "share_of_its_oxygens_on_Hf": 0.5}}, "Si_O_Si_bridges": 43, "oxygens_on_one_Si": 11, "O_O_bonds": 0}, "structure_from_the_learned_potentials": {"cell_angstrom": [10.5, 10.5, 30.0], "elements": "O O Si Si Si Si O Si O O O Si O O O O O O O O Si Si Si Si O O O O O O O Si O O O O O O Si O Si O O O Si Si Si Si O O Si Si Si O O O Si O O O O O O Si Si Si O O O O O O Hf O O O Hf O Hf O O Hf Hf O Hf O O O O Hf O Hf Hf O O O O O O O O O O O O O O O O Hf O O Hf Hf O Hf O O O O Hf Hf Hf O Hf Hf Hf Hf O O O O O O Hf O O O O Hf Hf O O Hf Al O Ta O O O O Ta O O Al Ta O O O Ta O Ta O O O O O O O Ta", "tags": "01000011111001110101001001000010001001101101101111101111101100010011000011211122222122212221112211222121211111121222211212121221121122211211212111111111111111111111111111", "positions_angstrom": [[1.488, 1.186, 7.242], [3.591, 1.427, 10.238], [5.208, 3.607, 6.587], [2.001, 6.512, 8.808], [0.108, 1.765, 7.937], [2.524, 10.424, 7.017], [8.962, 7.486, 13.055], [9.638, 4.227, 13.363], [9.943, 6.959, 16.606], [1.63, 3.181, 10.759], [10.436, 4.483, 12.019], [10.142, 4.735, 8.237], [2.964, 9.984, 8.535], [9.635, 10.102, 10.82], [4.719, 9.599, 10.567], [10.063, 5.394, 14.577], [0.076, 7.246, 5.443], [1.523, 3.577, 16.899], [6.92, 10.474, 6.455], [4.141, 1.267, 15.193], [5.449, 0.636, 6.789], [6.545, 5.991, 6.728], [3.458, 6.074, 11.189], [3.738, 6.014, 6.452], [5.057, 3.62, 8.203], [6.607, 3.984, 10.446], [7.717, 6.801, 5.972], [5.443, 2.107, 6.11], [2.614, 6.814, 5.619], [1.752, 9.341, 6.085], [2.402, 6.935, 10.317], [5.653, 4.68, 9.266], [9.348, 0.839, 7.428], [1.266, 7.563, 7.811], [8.163, 8.026, 10.648], [9.539, 5.99, 7.416], [3.376, 6.123, 8.036], [3.026, 2.245, 12.766], [7.66, 7.522, 12.079], [9.103, 8.836, 6.558], [5.81, 9.799, 11.778], [0.068, 1.88, 9.507], [10.342, 3.314, 7.457], [9.681, 2.183, 11.678], [6.894, 4.526, 11.963], [9.23, 7.217, 6.372], [2.44, 1.899, 11.307], [4.882, 10.496, 14.596], [4.474, 5.312, 10.197], [9.496, 4.244, 9.666], [10.458, 3.291, 10.681], [4.172, 0.146, 9.414], [10.326, 1.413, 14.618], [7.013, 6.102, 11.831], [10.1, 0.379, 13.416], [8.059, 4.06, 12.974], [10.322, 0.704, 11.766], [7.96, 9.428, 8.652], [1.42, 0.637, 11.565], [7.081, 10.471, 10.999], [6.523, 4.466, 6.161], [3.907, 4.44, 6.024], [3.986, 0.092, 6.269], [8.225, 9.582, 10.238], [1.427, 7.761, 6.195], [8.323, 10.082, 7.226], [5.556, 4.257, 12.91], [4.294, 6.807, 12.388], [5.176, 6.732, 6.261], [1.083, 5.178, 8.848], [6.45, 5.825, 8.379], [5.37, 0.556, 8.408], [7.443, 1.656, 20.419], [0.267, 5.529, 18.692], [7.442, 4.168, 22.735], [7.393, 5.562, 18.887], [5.944, 9.435, 19.155], [7.418, 2.996, 18.854], [7.443, 7.949, 24.114], [0.447, 6.702, 22.532], [3.942, 4.174, 22.744], [5.693, 5.285, 23.018], [3.94, 7.952, 24.119], [7.952, 8.496, 19.827], [5.693, 0.041, 23.026], [0.442, 4.173, 22.744], [9.192, 1.403, 24.506], [2.123, 2.773, 20.437], [2.191, 1.408, 24.514], [3.942, 2.704, 24.138], [5.692, 1.405, 24.504], [0.606, 6.695, 20.334], [7.322, 6.778, 20.46], [2.165, 6.056, 16.53], [2.192, 9.1, 24.55], [2.192, 3.853, 24.557], [6.754, 8.495, 17.319], [9.159, 2.92, 20.752], [9.189, 3.848, 24.556], [0.445, 9.427, 22.734], [3.935, 1.455, 22.551], [5.486, 7.787, 20.128], [2.191, 6.658, 24.497], [9.66, 1.039, 16.115], [7.441, 1.45, 22.549], [4.197, 2.956, 18.238], [10.443, 2.719, 18.672], [3.935, 5.382, 18.832], [1.911, 9.039, 17.073], [5.734, 4.163, 19.073], [2.458, 7.83, 19.854], [3.93, 6.703, 22.533], [7.834, 10.061, 16.486], [0.444, 7.95, 24.119], [5.694, 9.096, 24.546], [2.192, 0.046, 23.032], [7.442, 9.423, 22.728], [0.081, 0.252, 18.684], [3.909, 9.188, 14.885], [3.94, 9.427, 22.734], [1.927, 9.608, 19.033], [0.442, 2.703, 24.138], [3.685, 1.722, 19.899], [9.193, 6.653, 24.486], [0.429, 1.749, 20.478], [9.192, 5.284, 23.018], [2.192, 5.29, 23.023], [3.851, 6.531, 20.408], [6.13, 0.096, 20.783], [5.695, 3.85, 24.556], [5.493, 2.606, 20.429], [1.997, 0.24, 20.77], [5.69, 6.656, 24.484], [0.444, 1.455, 22.551], [7.442, 2.701, 24.134], [2.144, 5.546, 20.965], [9.163, 0.328, 20.883], [9.191, 9.094, 24.544], [5.686, 5.36, 20.86], [9.05, 4.249, 19.136], [9.194, 0.04, 23.027], [0.102, 8.532, 19.689], [7.44, 6.697, 22.53], [3.446, 4.473, 17.011], [9.236, 9.7, 19.508], [7.284, 6.779, 15.253], [9.858, 7.498, 14.721], [1.196, 7.828, 14.648], [9.212, 5.76, 20.789], [6.465, 8.516, 12.552], [9.065, 9.054, 15.398], [2.864, 7.975, 15.926], [5.159, 0.137, 12.998], [4.44, 6.476, 15.053], [2.942, 2.227, 14.456], [5.926, 6.812, 16.392], [3.419, 3.934, 14.952], [2.273, 1.157, 18.126], [4.288, 7.764, 17.186], [0.197, 5.266, 16.678], [7.757, 0.153, 18.542], [4.141, 5.225, 13.572], [9.952, 2.93, 14.3], [4.088, 10.241, 19.098], [5.573, 5.004, 16.984], [2.775, 5.012, 12.289], [1.388, 1.546, 15.222], [9.244, 4.23, 17.058], [6.333, 10.439, 15.37], [0.77, 1.756, 17.282]]}, "structure_after_r2SCAN": {"cell_angstrom": [10.5, 10.5, 30.0], "elements": "O O Si Si Si Si O Si O O O Si O O O O O O O O Si Si Si Si O O O O O O O Si O O O O O O Si O Si O O O Si Si Si Si O O Si Si Si O O O Si O O O O O O Si Si Si O O O O O O Hf O O O Hf O Hf O O Hf Hf O Hf O O O O Hf O Hf Hf O O O O O O O O O O O O O O O O Hf O O Hf Hf O Hf O O O O Hf Hf Hf O Hf Hf Hf Hf O O O O O O Hf O O O O Hf Hf O O Hf Al O Ta O O O O Ta O O Al Ta O O O Ta O Ta O O O O O O O Ta", "tags": "01000011111001110101001001000010001001101101101111101111101100010011000011211122222122212221112211222121211111121222211212121221121122211211212111111111111111111111111111", "positions_angstrom": [[1.488, 1.186, 7.242], [3.614, 1.439, 10.206], [5.208, 3.607, 6.587], [2.001, 6.512, 8.808], [0.108, 1.765, 7.937], [2.524, 10.424, 7.017], [8.855, 7.335, 12.987], [9.573, 4.123, 13.256], [9.808, 6.87, 16.384], [1.601, 3.13, 10.686], [10.419, 4.414, 11.96], [10.142, 4.735, 8.237], [2.964, 9.984, 8.535], [9.633, 9.994, 10.706], [4.709, 9.568, 10.537], [10.001, 5.305, 14.436], [0.076, 7.246, 5.443], [1.19, 3.428, 16.678], [6.92, 10.474, 6.455], [3.953, 1.088, 15.151], [5.449, 0.636, 6.789], [6.545, 5.991, 6.728], [3.44, 6.048, 11.193], [3.738, 6.014, 6.452], [5.057, 3.62, 8.203], [6.575, 3.918, 10.418], [7.717, 6.801, 5.972], [5.443, 2.107, 6.11], [2.614, 6.814, 5.619], [1.752, 9.341, 6.085], [2.404, 6.934, 10.327], [5.653, 4.68, 9.266], [9.348, 0.839, 7.428], [1.266, 7.563, 7.811], [8.049, 7.956, 10.621], [9.539, 5.99, 7.416], [3.376, 6.123, 8.036], [2.98, 2.127, 12.684], [7.537, 7.434, 12.04], [9.103, 8.836, 6.558], [5.779, 9.759, 11.753], [0.011, 1.834, 9.508], [10.342, 3.314, 7.457], [9.651, 2.128, 11.631], [6.797, 4.442, 11.941], [9.23, 7.217, 6.372], [2.408, 1.847, 11.217], [4.75, 10.372, 14.512], [4.503, 5.344, 10.212], [9.476, 4.224, 9.646], [10.431, 3.25, 10.632], [4.172, 0.146, 9.414], [10.172, 1.278, 14.429], [6.862, 6.025, 11.831], [10.012, 0.249, 13.229], [7.999, 3.987, 12.902], [10.297, 0.642, 11.599], [7.96, 9.428, 8.652], [1.399, 0.568, 11.439], [7.088, 10.42, 11.036], [6.523, 4.466, 6.161], [3.907, 4.44, 6.024], [3.986, 0.092, 6.269], [8.183, 9.513, 10.222], [1.427, 7.761, 6.195], [8.323, 10.082, 7.226], [5.483, 4.123, 12.9], [4.207, 6.705, 12.498], [5.176, 6.732, 6.261], [1.083, 5.178, 8.848], [6.45, 5.825, 8.379], [5.37, 0.556, 8.408], [7.048, 1.403, 20.128], [-0.093, 5.344, 18.471], [7.041, 3.899, 22.448], [6.868, 5.598, 18.37], [5.527, 9.189, 18.828], [7.038, 2.873, 18.62], [7.042, 7.68, 23.827], [0.046, 6.433, 22.245], [3.541, 3.904, 22.457], [5.292, 5.015, 22.731], [3.539, 7.682, 23.832], [7.582, 8.308, 19.679], [5.292, -0.229, 22.739], [0.041, 3.903, 22.457], [8.791, 1.134, 24.22], [1.719, 2.518, 20.282], [1.79, 1.138, 24.227], [3.541, 2.434, 23.851], [5.291, 1.136, 24.217], [0.235, 6.489, 20.074], [6.924, 6.587, 20.175], [1.866, 5.918, 16.438], [1.791, 8.831, 24.264], [1.791, 3.583, 24.27], [6.737, 8.272, 17.197], [8.77, 2.683, 20.467], [8.788, 3.579, 24.269], [0.044, 9.157, 22.447], [3.534, 1.185, 22.264], [5.107, 7.607, 19.921], [1.79, 6.388, 24.21], [9.441, 0.9, 15.892], [7.04, 1.181, 22.262], [3.679, 2.826, 18.15], [10.097, 2.579, 18.435], [3.712, 5.35, 18.502], [1.823, 8.799, 16.896], [5.292, 3.899, 18.823], [2.043, 7.612, 19.625], [3.529, 6.433, 22.246], [7.684, 9.837, 16.339], [0.043, 7.681, 23.832], [5.293, 8.827, 24.259], [1.791, -0.223, 22.745], [7.041, 9.154, 22.441], [-0.302, 0.057, 18.424], [3.834, 9.014, 14.73], [3.54, 9.158, 22.447], [1.529, 9.394, 18.774], [0.041, 2.434, 23.852], [3.288, 1.462, 19.742], [8.792, 6.384, 24.199], [0.025, 1.526, 20.219], [8.791, 5.014, 22.731], [1.791, 5.021, 22.736], [3.471, 6.353, 20.14], [5.721, -0.157, 20.498], [5.294, 3.58, 24.27], [5.135, 2.333, 20.185], [1.623, -0.01, 20.536], [5.289, 6.386, 24.198], [0.043, 1.186, 22.264], [7.041, 2.432, 23.848], [1.778, 5.315, 20.67], [8.803, 0.091, 20.646], [8.79, 8.824, 24.257], [5.324, 5.125, 20.584], [8.679, 4.04, 18.829], [8.793, -0.229, 22.74], [-0.291, 8.306, 19.376], [7.04, 6.427, 22.243], [3.146, 4.343, 16.76], [8.854, 9.485, 19.275], [6.879, 6.42, 15.237], [9.892, 7.439, 14.554], [1.242, 7.72, 14.439], [8.754, 5.509, 20.458], [6.378, 8.455, 12.534], [8.969, 8.933, 15.185], [2.835, 7.776, 15.753], [5.092, 0.104, 12.946], [4.107, 6.138, 15.216], [2.776, 2.026, 14.346], [5.836, 6.408, 16.616], [3.13, 3.732, 14.784], [1.91, 0.947, 17.951], [4.323, 7.722, 17.099], [-0.056, 5.1, 16.469], [7.42, 0.013, 18.364], [4.022, 5.048, 13.546], [9.874, 2.834, 14.209], [3.692, 10.021, 18.882], [5.247, 4.47, 16.763], [2.734, 4.9, 12.187], [1.218, 1.351, 15.066], [8.908, 4.128, 16.798], [6.174, 10.301, 15.314], [0.472, 1.622, 17.065]]}, "run_times": ["melt and quench of 2 cells with the learned potential PET-MAD, 64 runs (170 atoms): 2,696 to 5,265 s each on 4 vCPUs (AMD EPYC, Intel Xeon).", "r²SCAN relaxation, 128 runs (170 atoms): 122 to 1,030 s each on 16 vCPUs (AMD EPYC, Intel Xeon).", "HSE06 single point, 4 runs (170 atoms): 577 to 1,175 s each on 16 vCPUs (Intel Xeon)."]}